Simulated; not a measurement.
{"formula": "UAu2", "space_group": "P6/mmm", "property": "optical response and colour of a metal", "method": {"name": "r²SCAN", "program": "dft", "known_error": "In our tests on 21 metals, its reflectance near 633 nm missed the measured one by 4 percentage points in the median, but by 19 to 28 in copper, TiN and AuAl₂, and in an earlier test by 38 in VN."}, "notes": ["The spectrum is that of independent particles, without local fields or spin–orbit coupling. The free electrons' damping isn't calculated, but taken as 0.1 eV. The transitions between bands are smeared by 0.1 eV, and their lifetimes, which would smooth peaks and dips, are left out.", "A reflectance is a flat surface's at normal incidence, and the colour is that of its mirror reflection in daylight. They and ε are means over polarisations. The film is free-standing and has that mean ε, and the sunlight is AM1.5G. The sphere is far smaller than the wavelength, and a value for a range is a mean over photon energy.", "The lowest plasmon is taken as the first energy at which ε₁ rises through zero with an ε₂ under 2, or under 5 if that zero is sharp. The strongest peak of energy loss can lie far higher. Over 8 eV ε₁ often grazes zero, so the plasmon can be many eV wide, and another zero could have counted. Its energy hasn't been tested against measurement.", "The remaining notes are on the crystal's structure and ground state.", "A measured crystal that otherwise matches it is reported with a distortion to a lower symmetry, which the calculated one lacks.", "A partly filled 5f shell has several states in r²SCAN, and a calculation can end in one that is up to 0.1 eV per atom above the lowest, with another gap and another ranking of the magnetic orders. In our tests, r²SCAN's volumes for metals with moments on uranium ran from 4% too small to 7% too large.", "DFT can miss strong correlation in the 5f bands of uranium, so the real states at the Fermi level may be quite different.", "r²SCAN can give a metal moments that are too large, or that the real one lacks, and can choose the wrong order."], "caution": "The crystal's structure or ground state is in some doubt; see the notes after the results.", "values": {"unscreened_plasma_energy_of_free_electrons_eV": 2.86, "polarisation_of_plasmon_and_onset": "along c", "lowest_plasmon_eV": 13.41, "interband_onset_eV": null, "reflectance_percent": {"450 nm": 53, "550 nm": 53, "633 nm": 56, "650 nm": 57}, "permittivity_at_633_nm": {"ε1": -0.79, "ε2": 20}, "interband_ε2": {"0.5 eV": 53, "0.75 eV": 60, "1 eV": 51, "1.25 eV": 40, "1.5 eV": 30, "2 eV": 20, "3 eV": 13, "5 eV": 7.3}, "plasmonic_quality_−ε1/ε2_at_633_nm": 0.04, "colour_CIELAB": {"L*": 78, "a*": 1, "b*": 1, "C*": 2}, "sunlight_absorbed_by_an_opaque_piece_percent": 41, "daylight_through_a_10_nm_film_percent": 22, "width_of_hyperbolic_range_eV": null, "absorption_of_a_small_sphere_in_water_um2_per_um3": {"400 to 700 nm": 16, "700 to 1350 nm": 4.3}, "mean_interband_ε2_from_800_to_2500_nm": 48}, "structure": {"cell": {"a": 4.794, "c": 3.152}, "sites": [["U", "1a", 0, 0, 0], ["Au", "2d", "1/3", "2/3", 0.5]], "relaxed_in": "r²SCAN", "starting_structure": "a calculated one from the Materials Project"}, "ground_state": {"method": "r²SCAN", "program": "dft", "energy_above_hull_meV_per_atom": 0, "magnetic_order": "antiferromagnetic"}, "notes_on_the_results": {"notes": ["The free electrons' plasma energy is 2.86 eV (2.4 across c and 3.5 along c). The plasmon is given for light polarised along c, where the crystal conducts best. That polarisation's ε₁ first rises through zero at 0.83 eV, but with an ε₂ of 44 that is too damped to count as a plasmon. The lowest zero that is sharp, or has little loss, is the plasmon at 13.41 eV.", "Up to 8 eV, the mean ε₂ of the transitions between bands has a local peak of 9.1 at 5.6 eV. For light polarised along c, the ε₂ of the transitions between bands is already over 1 at 0.3 eV, the lowest energy that is looked at, so no onset is given. A clear window, in which it stays under 1 just above the plasmon, is looked for only where the plasmon lies under 5 eV.", "At 633 nm, by axis, ε is −5.0 + 18i across c and 7.7 + 24i along c. Depending on the polarisation, the reflectance runs from 53 to 59%, a contrast of 6 points.", "The absorption of a small sphere of it in water has no strong, clear peak between 0.5 and 5 eV, but rises to 59 μm² per μm³ by 5 eV. The sphere's plasmon needs ε₁ near −3.5 and a small ε₂.", "From 2.96 eV to 6.00 eV, ε₁ is negative for one polarisation and positive for another, and that is the widest of several such stretches. But to count as hyperbolic it has to be larger in size than ε₂ in both, and no such range is 0.05 eV wide. Within that stretch it comes nearest at 3.53 eV, where ε is 3.8 + 9.3i across c and −6.2 + 12i along c.", "r²SCAN puts the filled d bands of Au too high, so any transitions from them begin too low, in a true metal by some tenths of an eV. These are the figures of the magnetic order that is given, and can change much with that order. The plasma energy and colour can be far off if the moments are false. Correlation, which makes the electrons of a narrow f band heavier, is left out, so the real plasma energies are probably lower. Its magnetic order, with its orbitals, has less symmetry than the structure, and so adds to any difference between polarisations. Domains, or warmth, would average that part out. r²SCAN misplaces the f levels of uranium, so the transitions from or to them are unreliable.", "The order of its spins splits polarisations that the structure makes alike, so its contrast between polarisations and any hyperbolic range may owe something to that order, and aren't given as values.", "The remaining notes are on the crystal's structure and ground state.", "The ground state's moments on uranium are the spins alone, without the orbital moments that spin–orbit coupling brings. The real moments on uranium, and their order, may be quite different, and in many such metals they vanish.", "In its magnetic order, a distortion strains the crystal by up to 0.3%, which is averaged out in the structure that is given."]}, "run_times": {"this_property": ["r²SCAN single point with independent-particle optics (6 atoms, 640 k-points, 61 empty bands, spin-polarised): 47 min on 16 vCPUs (AMD EPYC)."]}}